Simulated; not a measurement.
{"formula": "Ti3Co2Si4", "space_group": "C2/m", "property": "electric field gradients and quadrupole couplings", "method": {"name": "r²SCAN", "program": "dft", "known_error": "In our tests on 74 crystals, none a known magnet or with a U, 83 quadrupole couplings lay typically 10% from the measured ones, but small ones can be far off, and in four salts with nearly degenerate d orbitals Fe's Mössbauer splittings were mostly 1.6 to 3 times too large."}, "notes": ["The gradients are for atoms at rest. Vzz is the tensor's principal value of largest size. A coupling is the size of eQVzz/h, for the isotope's tabulated quadrupole moment Q (Stone, IAEA, INDC(NDS)-0833, 2021). A site's number counts its element's sites in the structure's order.", "The gradients are those of the magnetic state, whose order, uneven filling of the orbitals or slight distortion can give a site a gradient or an asymmetry that the structure's symmetry forbids. Where it makes a site's atoms differ, the largest is given. An NQR line leaves out the hyperfine field of that order, which would split it.", "The remaining notes are on the crystal's structure and ground state.", "r²SCAN puts the magnetic metals Cr, Fe and Co too low in energy beside many of their compounds, so one that has been made can seem unstable, most of all where that element is among its competing phases.", "r²SCAN can give a metal moments that are too large, or that the real one lacks, and can choose the wrong order."], "caution": "Some of these results are doubtful; see the notes after them.", "values": {"sites": {"Ti1": {"Vzz_1e21_V_per_m2": -1.43, "asymmetry": 0.62, "isotope": "49Ti", "quadrupole_coupling_size_MHz": 8.57, "highest_NQR_line_MHz": 1.76}, "Ti2": {"Vzz_1e21_V_per_m2": -1.99, "asymmetry": 0.69, "isotope": "49Ti", "quadrupole_coupling_size_MHz": 11.9, "highest_NQR_line_MHz": 2.41}, "Co": {"Vzz_1e21_V_per_m2": 3.71, "asymmetry": 0.74, "Vzz_axis": "at 41° to its shortest bond (to Si)", "isotope": "59Co", "quadrupole_coupling_size_MHz": 37.6, "highest_NQR_line_MHz": 7.6}, "Si1": {"Vzz_1e21_V_per_m2": -3.28, "asymmetry": 0.83}, "Si2": {"Vzz_1e21_V_per_m2": -3.7, "asymmetry": 0.03}}}, "structure": {"cell": {"a": 9.428, "b": 3.809, "c": 7.232, "beta": 110.49}, "sites": [["Ti", "2a", 0, 0, 0], ["Ti", "4i", 0.3705, 0, 0.3095], ["Co", "4i", 0.316, 0, 0.6407], ["Si", "4i", 0.081, 0, 0.3995], ["Si", "4i", 0.2862, 0, 0.9292]], "relaxed_in": "r²SCAN", "starting_structure": "a calculated one from the Alexandria database"}, "ground_state": {"method": "r²SCAN", "program": "dft", "energy_above_hull_meV_per_atom": 81, "magnetic_order": "antiferromagnetic"}, "notes_on_the_results": {"notes": ["By Löwdin's projections, Co's d orbitals hold 8.02 electrons, and dxy + dx²−y² − (dxz + dyz)/2 − dz² is +0.06, with z along the axis of Vzz. These counts move charge from anions to cations, so they compare only between sites with like neighbours, and to about 0.03 electron. A positive imbalance makes Vzz more positive, but uneven p orbitals, which aren't counted, often outweigh it.", "At Ti1, Ti2, Si1 and Si2, a coarser mesh of k-points may change the gradient by up to a quarter, or by 0.04 × 10²¹ V/m² where it is small.", "Where the asymmetry is near 1, Vzz's sign and axis say little."]}, "run_times": {"this_property": ["r²SCAN single point with electric field gradients, 2 runs (18 atoms, spin-polarised): 71 s (360 k-points) and 1.8 min (770 k-points) on 16 vCPUs (Intel Xeon).", "r²SCAN single point (18 atoms, 384 k-points, spin-polarised): 2.5 min on 16 vCPUs (Intel Xeon).", "Together these used 87 vCPU-minutes."]}}